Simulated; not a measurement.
{"material": "amorphous In₅₀Al₂₇Sn₂₃ oxide", "nominal_atomic_percent": {"Al": 10.33, "In": 19.12, "O": 61.76, "Sn": 8.8}, "how_its_cells_were_made": "The learned potential PET-MAD-S 1.6 cooled 6 melts of about 102 atoms (starting temperature 3600 to 4100 K) at 79 to 91 K/ps, with its pressure corrected to DFT's, to 45% of their starting temperature, and then to 300 K in a few ps. VASP, in r²SCAN+rVV10 without spin, then relaxed each glass's atoms and volume at 0 K. Springs kept the hot anions from pairing. So fast a quench leaves more disorder than a real glass has, and the composition may really crystallise or unmix.", "cell": "Number 2 of 6. One cell's values scatter about the glass's.", "atoms_in_the_cell": {"Al": 10, "In": 20, "O": 63, "Sn": 9}, "structure": {"method": "A learned potential's quench, last relaxed in r²SCAN+rVV10 by our DFT code.", "cubic_cell_side_angstrom": 10.838, "positions_angstrom": {"Al": [[9.32, 3.84, 6.64], [8.02, 3.24, 3.78], [4.45, 3.19, 7.12], [5.2, 1.76, 4.58], [9.37, 0.64, 7.01], [6.77, 0.25, 0.12], [9.13, 4.84, 9.21], [3.33, 7.4, 7.99], [5.45, 4.84, 4.86], [3.41, 7.02, 4.54]], "In": [[6.44, 2.93, 9.45], [1.5, 4.43, 8.63], [3.99, 5.53, 10.75], [3.13, 1.94, 10.0], [1.12, 10.02, 8.19], [3.36, 9.42, 10.61], [1.58, 9.33, 2.56], [8.81, 8.61, 0.94], [4.84, 10.77, 7.67], [0.0, 6.45, 7.0], [2.01, 4.38, 5.42], [0.42, 6.26, 2.92], [2.52, 1.63, 2.87], [10.83, 1.71, 4.81], [8.23, 6.31, 4.95], [5.08, 10.42, 2.46], [9.7, 1.85, 9.86], [6.54, 5.83, 7.85], [5.98, 8.19, 9.96], [0.6, 7.1, 10.55]], "O": [[4.39, 7.49, 0.7], [8.89, 4.32, 4.9], [3.48, 7.74, 6.18], [7.37, 9.87, 9.71], [4.73, 3.47, 10.64], [10.78, 10.83, 6.15], [7.69, 1.66, 10.31], [6.29, 8.81, 3.22], [8.24, 8.28, 5.59], [0.83, 2.79, 9.71], [4.88, 1.7, 6.32], [9.62, 4.27, 0.1], [9.72, 6.63, 1.39], [1.91, 5.2, 10.66], [9.98, 0.15, 8.61], [3.03, 10.47, 1.61], [9.07, 3.27, 8.41], [2.45, 2.62, 1.07], [7.31, 7.63, 8.41], [8.78, 5.47, 7.31], [4.4, 8.91, 8.71], [10.45, 9.48, 1.83], [1.52, 7.47, 1.57], [2.21, 0.1, 9.72], [7.15, 7.31, 0.72], [2.77, 10.5, 6.97], [7.47, 6.12, 3.0], [2.01, 6.05, 4.29], [0.74, 0.55, 3.2], [9.29, 2.13, 6.19], [10.43, 1.69, 0.94], [0.29, 4.27, 6.65], [4.59, 6.32, 8.84], [7.46, 5.04, 9.91], [6.37, 3.34, 4.49], [9.2, 2.0, 3.49], [10.33, 6.95, 4.83], [5.08, 1.18, 9.27], [3.83, 0.42, 4.11], [2.08, 6.08, 7.45], [1.32, 9.03, 4.65], [10.43, 8.52, 7.27], [3.12, 3.15, 8.23], [2.01, 8.15, 9.22], [5.35, 9.71, 5.94], [5.52, 5.22, 1.4], [5.73, 1.29, 1.29], [4.71, 6.07, 3.8], [7.54, 3.59, 2.04], [9.84, 8.44, 9.96], [7.97, 10.44, 6.92], [10.63, 5.82, 9.05], [9.02, 10.19, 4.08], [5.97, 3.83, 7.72], [4.33, 2.76, 3.25], [3.57, 8.51, 3.59], [6.46, 0.64, 4.0], [5.43, 9.83, 0.43], [6.38, 5.94, 5.81], [4.06, 4.33, 5.83], [0.45, 4.24, 2.62], [8.01, 10.53, 1.36], [1.85, 2.5, 4.74]], "Sn": [[0.63, 3.52, 0.81], [3.33, 9.65, 5.28], [7.11, 9.82, 4.93], [8.67, 9.09, 8.43], [5.52, 3.21, 1.72], [9.64, 0.44, 2.31], [10.23, 9.04, 5.21], [8.1, 5.37, 1.12], [5.73, 7.08, 2.32]]}}, "density": {"method": "The volume that VASP's r²SCAN+rVV10 gave after the learned potential's quench.", "known_error": "It was 4% from the measured density (root mean square) in 45 oxide glasses and dense films.", "g_per_cm3": 6.06}, "thermal_conductivity": {"method": "Calculated by the harmonic theory of Allen and Feldman, in r²SCAN+rVV10 without spin, by our plane-wave PAW DFT code. That relaxed the cell's atoms again at its volume, to 0.003 eV/Å, and found its force constants by perturbation theory, at 500 eV and Γ. They were interpolated to 4×4×4 wavevectors, with the long-ranged forces of the Born charges. A mode's diffusivity sums its couplings to the others by the heat flux, and we gave that sum's delta function a Gaussian's standard deviation of 1.1 meV, which is four spacings of the lower half of the modes. The modes have Bose–Einstein statistics, and the structure is frozen at every temperature. Anharmonicity, the long free paths of sound waves, any electrons' heat and a film's interfaces are left out.", "known_error": "It usually reads low, and it failed its check on films. For about 55 bulk oxide glasses at room temperature, it gave a median 0.8 of the measured value, and 0.65 to 1.1 for eight in ten. About a quarter of those were measured as diffusivities, which we multiplied by our own heat capacities. For 19 oxide and nitride films the median was 0.8 too, but that range was 0.5 to 1.6, and it predicted the changes between one laboratory's films no better than assuming none. In–Zn and In–Ga–Zn oxides read 0.45 to 0.75, and no oxide of Hf or Zr could be checked. Other temperatures are nearly unchecked, and the cold values can be much lower still, as Si₃N₄'s was at 100 K.", "at_300_k_w_per_m_k": 0.785, "along_x_y_and_z_at_300_k_w_per_m_k": [0.75, 0.805, 0.8], "by_temperature_w_per_m_k": {"100 K": 0.408, "150 K": 0.553, "200 K": 0.658, "250 K": 0.732, "300 K": 0.785, "400 K": 0.85, "500 K": 0.886, "600 K": 0.907}}, "dielectric_response": {"method": "Perturbation theory in r²SCAN+rVV10 by our DFT code, on a shifted 2×2×2 mesh, with the ions' part from the harmonic modes at Γ. One soft mode can dominate that part in a cell.", "known_error": "These weren't themselves checked against measurements. In 356 oxide cells both constants were a median 2% above those of a method in VASP, whose static constant erred by about 25% against measured oxides. That one was 1.6 to 1.8 times too high for five of nine films with much La or Zr, and only 0.4 to 0.6 of the four highest measured constants, those of Nb₂O₅, SrTa₂O₆, LaLuO₃ and a bismuth borate.", "electronic_dielectric_constant": 4.01, "static_dielectric_constant": 14.4, "mean_born_charges_e": {"Al": 2.89, "In": 3.25, "O": -2.07, "Sn": 4.04}}, "run_times": ["r²SCAN+rVV10 relaxation, perturbation theory with a field and Allen–Feldman sums in our DFT code (102 atoms): 672 s on 16 vCPUs (AMD EPYC)."]}